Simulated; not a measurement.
{"property": "formation energy and charge levels of a defect in a 2D semiconductor or insulator", "host": "monolayer MoS₂ (2H)", "formula": "MoS2", "defect": "Sb on a site of Mo beside O on a site of S", "symbol": "Sb_Mo–O_S", "series": ["Atoms on a site of Mo, beside O on a site of S, in monolayer MoS₂, with what is put in changing", "Monolayers with Sb on the site of a cation beside O on the site of an anion, with the host changing"], "method": "Plane-wave PAW DFT in our DFT code, on a free-standing monolayer that repeats only in its plane, with no symmetry and no vibrations. r²SCAN+rVV10 made 64 rough relaxations in a cell of 48 sites at one k-point, from different sites, remade bonds, random moves and net spins, and from the lowest neutral shapes among 120 relaxations in a learned potential. The search had no starts from the learned potential PET-MAD. In 3,051 other cases its starts gave a neutral form over 0.1 eV (4% of a typical gap) below the other first starts' in 1.0%, and such a form of another defect in 2.4%. That test covered only neutral states. r²SCAN+rVV10 relaxed the lowest few at each charge in the main cell of 108 sites at Γ, and HSE06, which has no dispersion here, relaxed the lowest few of those, and each charge's shape at the next. r²SCAN+rVV10 also tried HSE06's lowest. rev-vdW-DF2 relaxed only r²SCAN+rVV10's lowest, or failing that HSE06's. Each of these three functionals has its own lattice, which is held. Forces were brought under 0.025 eV/Å. The charges from −2 to +2 were tried. The screened hybrid is a single point on HSE06's structure. It is r²SCAN with a share of exact exchange that follows the sheet's calculated screening, from 6% at short range to 100% at long range. Spin–orbit coupling is only in the values that name it, which are single points with any moment along the normal. Each listed charge's lowest state in the main cell was tested by our DFT code's search for lower electronic states. A charged cell is corrected to a lone defect by our own form of the dielectric-slab correction (after Komsa and others, Phys. Rev. X 4, 031044), with r²SCAN+rVV10's static polarisabilities and the far atoms' potentials.", "lab_check_and_known_error": "This kind missed its lab check for levels, sites and ionisation energies, and passed it for the type of doping. The levels were measured by tunnelling in Mo and W dichalcogenides on substrates, while these sheets are free, and are themselves uncertain by 0.1 to 0.35 eV. With spin–orbit shifts added, HSE06's one-electron levels missed 21 measured depths by 0.30 eV on average (14% of the gap, against a mark of 10%), mostly by being shallower, and ordered 87% of clearly different pairs rightly. Its charge transition levels missed 12 by 0.29 eV (15%), the screened hybrid's by 0.27 (14%), and both ordered only 55% rightly. HSE06 had the measured type of doping in 24 of 26 cases, and the site, shape or spin in 10 of 14, some of them measured on thicker crystals, and two hosts' ionisation energies missed by 3% on average. Before doubtful measurements were set aside those were 25 of 29, 10 of 15 and, for three hosts, 6%. No formation energy was checked against a measurement. In r²SCAN+rVV10, and mostly in Mo and W dichalcogenides, a cell about twice as large moved formation energies and levels by 0.02 eV on average (under 1% of the mean energy or gap), though a shallow carrier's can move by 0.2. In that functional VASP repeated 49 formation energies to 0.02 eV on average (0.7% of their mean size), and 99 levels to under 0.01 eV (0.3% of the gap). In 59 cases from across this kind, a search with three times the starts found an HSE06 state that was over 0.1 eV lower (4% of a typical gap) at 10 of 195 charges, by up to 0.85 eV, though at none in a Mo or W dichalcogenide.", "definitions": "A defect counts as named while its guests stay near their sites and no other atom leaves its own by most of a bond. Other defects of the same atoms, such as swaps, weren't searched in full. Charge transition levels are thermodynamic, between the lowest shapes and spins found at each charge, and include the weakly screened energy of charging a sheet in vacuum. Of the band gaps, only the screened hybrid's and G₀W₀'s have that energy too, so a level just beyond another method's edge (a negative depth) can be inside a free sheet's gap. The screened hybrid's depths can be a few tenths of an eV too large, as its gap is mostly wider than G₀W₀'s and lacks spin–orbit coupling. A substrate or a dielectric would narrow the gap, and make donors and acceptors shallower. A carrier spreads over the cell if its mean weight on the outer half of the atoms is over 60% of that on all. A charge that is only such a carrier isn't counted, and a method that doesn't hold a charge has no value for its levels. A defect that is positive at mid-gap acts as a donor, and one that is negative as an acceptor, while a neutral one may still be a deep trap. There two charges are given where a level lies within 0.1 eV, and a neutral defect's spread carrier counts as given up. The screening length is 2π times the in-plane polarisability. One-electron levels are Kohn–Sham eigenvalues above that method's valence band, aligned by the far atoms with no charge correction. They're among the ten bands on either side of the last filled one, less those that spread over the cell. Without spin or spin–orbit coupling each holds two electrons. HSE06's solid reservoirs have r²SCAN+rVV10's cells, which are scaled to its own minimum unless they hold layers, chains or molecules. In a limit that is rich in one of the host's elements, the monolayer sets the other's, and no further compound is considered. A method in which the monolayer is unstable against its elements has no such limits. Heights count from the bent sheet, and nearest atoms are in Å from the defect's middle, with z along the normal. Moments are Hirshfeld's. A small v is a vacancy.", "notes": ["Sb_Mo–O_S(+1) has another spin within 0.05 eV in HSE06, so its spin is undecided.", "In HSE06 the level to the charge +2 lies well inside the valence band, and isn't listed.", "In HSE06 the level to the charge -2 lies well inside the conduction band, and isn't listed."], "host_values": {"lattice_constants_Å": {"HSE06": [3.15], "r²SCAN+rVV10": [3.172], "rev-vdW-DF2": [3.17]}, "bonds_in_HSE06_Å": {"Mo–S": [2.39]}, "band_gap_eV": {"HSE06": 2.22, "screened hybrid": 2.75, "r²SCAN+rVV10": 1.77, "rev-vdW-DF2": 1.73, "r²SCAN+rVV10 with spin–orbit coupling": 1.73, "G₀W₀ from r²SCAN, on HSE06's structure": 2.49}, "valence_band_from_the_vacuum_eV": {"HSE06": -6.38, "screened hybrid": -6.66, "r²SCAN+rVV10": -6.16, "rev-vdW-DF2": -6.16, "r²SCAN+rVV10 with spin–orbit coupling": -6.12}, "static_screening_length_in_r²SCAN+rVV10_Å": 42.2, "formation_energy_eV_per_formula_unit": {"HSE06": -2.92, "r²SCAN+rVV10": -2.78, "rev-vdW-DF2": -2.68}}, "formation_energy_when_neutral_eV": {"from solid Sb (R-3m), O₂ gas, bcc Mo and α-S": {"HSE06": 4.8, "r²SCAN+rVV10": 4.16, "rev-vdW-DF2": 4.05}, "on the two limits": "They are lower bounds, since a guest's own compounds with the host's elements may form first, which can raise them by several eV.", "Mo-rich, with Sb from solid Sb (R-3m) and O from O₂ gas": {"HSE06": 3.34, "r²SCAN+rVV10": 2.77, "rev-vdW-DF2": 2.72}, "S-rich, with Sb from solid Sb (R-3m) and O from O₂ gas": {"HSE06": 1.88, "r²SCAN+rVV10": 1.38, "rev-vdW-DF2": 1.38}}, "energy_to_part_it_into_its_two_neutral_defects_eV": {"HSE06": 0.3, "r²SCAN+rVV10": 0.27, "rev-vdW-DF2": 0.27}, "charge_with_the_Fermi_level_at_mid_gap": {"HSE06": "0 or -1", "screened hybrid": "0 or -1", "r²SCAN+rVV10": "0 or -1", "rev-vdW-DF2": "0 or -1"}, "charges_stable_within_the_gap": {"HSE06": [1, 0, -1], "screened hybrid": [1, 0, -1]}, "charge_transition_levels": [{"transition": "(+1/0)", "from_the_vacuum_eV": {"HSE06": -6.17, "screened hybrid": -6.16, "r²SCAN+rVV10": -6.16, "rev-vdW-DF2": -6.21, "r²SCAN+rVV10 with spin–orbit coupling": -6.16}, "above_the_valence_band_eV": {"HSE06": 0.21, "screened hybrid": 0.5, "r²SCAN+rVV10": 0.0, "rev-vdW-DF2": -0.05, "r²SCAN+rVV10 with spin–orbit coupling": -0.04}, "below_the_conduction_band_eV": {"HSE06": 2.01, "screened hybrid": 2.25, "r²SCAN+rVV10": 1.77, "rev-vdW-DF2": 1.77, "r²SCAN+rVV10 with spin–orbit coupling": 1.77}}, {"transition": "(0/-1)", "from_the_vacuum_eV": {"HSE06": -5.3, "screened hybrid": -5.29, "r²SCAN+rVV10": -5.3, "rev-vdW-DF2": -5.35, "r²SCAN+rVV10 with spin–orbit coupling": -5.29}, "above_the_valence_band_eV": {"HSE06": 1.07, "screened hybrid": 1.37, "r²SCAN+rVV10": 0.86, "rev-vdW-DF2": 0.81, "r²SCAN+rVV10 with spin–orbit coupling": 0.83}, "below_the_conduction_band_eV": {"HSE06": 1.15, "screened hybrid": 1.38, "r²SCAN+rVV10": 0.9, "rev-vdW-DF2": 0.92, "r²SCAN+rVV10 with spin–orbit coupling": 0.9}}], "agreement_of_the_methods": "HSE06, r²SCAN+rVV10 and rev-vdW-DF2 agree on the sign of the formation energy from the elements, and span 0.75 eV, or 16% of the largest. HSE06, screened hybrid, r²SCAN+rVV10 and rev-vdW-DF2 agree on its charge at mid-gap, though a level lies close to there. From the vacuum, the 4 functionals' (+1/0) levels span 0.05 eV, or 2% of HSE06's gap. From the vacuum, the 4 functionals' (0/-1) levels span 0.06 eV, or 3% of HSE06's gap.", "states": [{"charge": 1, "method": "HSE06", "net_spin_μB": 2, "structure": "One Sb lies 0.07 Å along the normal and 0.08 Å sideways from a site of Mo, with 1 O at 2.14 Å, 5 S at 2.50 (×4) and 2.57 Å and 6 Mo at 3.16 (×2), 3.26 (×2) and 3.31 (×2) Å. One O lies 0.56 Å inwards and 0.13 Å sideways from a site of S, with 2 Mo at 2.06 Å and 1 Sb at 2.14 Å. The two sites are 2.39 Å apart. The Sb and the O are 2.15 Å apart.", "largest_moments_μB": ["Mo 0.42", "Mo 0.42", "Mo 0.36", "Mo 0.36", "Sb 0.08"], "Bader_charges_e": ["Sb +1.73", "O -1.13"], "one_electron_levels_in_the_gap_eV": {"HSE06": ["1.57: up, empty, 62% on S, 19% on Mo, 13% on Sb, 6% on O", "1.77: up, empty, 73% on Mo, 26% on S", "2.13: up, empty, 60% on Mo, 35% on S", "0.86: down, empty, 62% on Mo, 31% on S, 7% on Sb", "0.90: down, empty, 61% on Mo, 34% on S", "1.74: down, empty, 59% on S, 23% on Mo, 11% on Sb, 6% on O"], "r²SCAN+rVV10 with spin–orbit coupling": ["0.04: filled", "0.39: empty", "0.44: empty", "1.06: empty", "1.18: empty", "1.34: empty", "1.67: empty"]}, "charge_correction_eV": 0.76, "nearest_atoms": ["Sb 0.00 -0.94 -0.14", "O 0.00 0.94 0.91", "Mo -1.54 1.83 -0.13", "Mo 1.54 1.83 -0.13", "S 1.63 -1.94 1.47", "S -1.63 -1.94 1.47", "S 1.69 -2.02 -1.61", "S -1.69 -2.02 -1.61", "S 0.00 1.02 -1.81", "S 3.07 0.82 1.45", "S -3.07 0.82 1.45", "S -1.55 3.54 1.49", "S 1.55 3.54 1.49", "Mo 1.61 -3.83 -0.02", "Mo -1.61 -3.82 -0.02", "Mo 3.25 -1.03 -0.06", "Mo -3.25 -1.03 -0.06", "Mo 0.00 4.47 -0.07"], "next_states_found": [{"higher_by_eV": {"HSE06": 0.01}, "net_spin_μB": 0, "structure": "One Sb lies 0.07 Å along the normal and 0.08 Å sideways from a site of Mo, with 1 O at 2.14 Å, 5 S at 2.50 (×4) and 2.57 Å and 6 Mo at 3.16 (×2), 3.26 (×2) and 3.31 (×2) Å. One O lies 0.56 Å inwards and 0.13 Å sideways from a site of S, with 2 Mo at 2.06 Å and 1 Sb at 2.14 Å. The two sites are 2.39 Å apart. The Sb and the O are 2.15 Å apart. Its moments are opposed (a broken-symmetry state), so this isn't a true gap between multiplets."}, {"higher_by_eV": {"HSE06": 0.28}, "net_spin_μB": 0, "structure": "One Sb lies 0.07 Å along the normal and 0.18 Å sideways from a site of Mo, with 1 O at 2.15 Å, 5 S at 2.49 (×2), 2.55, 2.59 and 2.62 Å and 6 Mo at 3.04, 3.13, 3.17, 3.33, 3.39 and 3.45 Å. One O lies 0.55 Å inwards and 0.20 Å sideways from a site of S, with 2 Mo at 2.00 and 2.09 Å and 1 Sb at 2.15 Å. The two sites are 2.39 Å apart. The Sb and the O are 2.15 Å apart."}]}, {"charge": 0, "method": "HSE06", "net_spin_μB": 1, "structure": "One Sb lies 0.07 Å along the normal and 0.12 Å sideways from a site of Mo, with 1 O at 2.11 Å, 5 S at 2.47 (×2), 2.54 (×2) and 2.55 Å and 6 Mo at 3.09, 3.15, 3.19, 3.31 (×2) and 3.38 Å. One O lies 0.55 Å inwards and 0.12 Å sideways from a site of S, with 2 Mo at 2.04 and 2.09 Å and 1 Sb at 2.11 Å. The two sites are 2.39 Å apart. The Sb and the O are 2.11 Å apart.", "largest_moments_μB": ["Mo 0.42", "Mo 0.39"], "Bader_charges_e": ["Sb +1.76", "O -1.14"], "one_electron_levels_in_the_gap_eV": {"HSE06": ["0.02: up, filled, 68% on Mo, 28% on S", "0.22: up, filled, 65% on Mo, 30% on S", "0.25: up, filled, 65% on Mo, 30% on S", "1.78: up, empty, 60% on S, 21% on Mo, 13% on Sb, 6% on O", "1.96: up, empty, 70% on Mo, 28% on S", "0.21: down, filled, 65% on Mo, 30% on S", "0.25: down, filled, 65% on Mo, 30% on S", "1.04: down, empty, 62% on Mo, 32% on S, 5% on Sb", "1.87: down, empty, 60% on S, 23% on Mo, 12% on Sb, 6% on O"], "r²SCAN+rVV10 with spin–orbit coupling": ["0.00: filled", "0.14 (×2): filled", "0.21 (×2): filled", "0.57: empty", "1.25: empty", "1.32: empty", "1.53: empty"]}, "nearest_atoms": ["Sb 0.03 -0.91 -0.14", "O -0.03 0.91 0.92", "Mo -1.54 1.82 -0.13", "Mo 1.56 1.77 -0.13", "S 1.60 -1.94 1.47", "S -1.66 -1.96 1.46", "S 1.66 -2.03 -1.62", "S -0.01 0.99 -1.81", "S -1.72 -2.04 -1.60", "S -3.08 0.80 1.45", "S -1.56 3.53 1.50", "S 1.54 3.51 1.49", "S 3.09 0.82 1.46", "Mo 3.22 -0.99 -0.07", "Mo 1.61 -3.83 -0.03", "Mo -1.65 -3.84 -0.02", "Mo -3.28 -1.06 -0.05", "Mo -0.01 4.46 -0.06"]}, {"charge": -1, "method": "HSE06", "net_spin_μB": 0, "structure": "One Sb lies 0.07 Å along the normal and 0.11 Å sideways from a site of Mo, with 1 O at 2.08 Å, 5 S at 2.50 Å and 6 Mo at 3.10 (×2), 3.25 (×2) and 3.34 (×2) Å. One O lies 0.55 Å inwards and 0.08 Å sideways from a site of S, with 1 Sb at 2.08 Å and 2 Mo at 2.08 Å. The two sites are 2.39 Å apart. The Sb and the O are 2.09 Å apart.", "Bader_charges_e": ["Sb +1.82", "O -1.15"], "one_electron_levels_in_the_gap_eV": {"HSE06": ["0.33: filled, 65% on Mo, 28% on S, 6% on Sb", "0.41 (×2): filled, 65% on Mo, 31% on S", "2.01: empty, 61% on S, 22% on Mo, 13% on Sb, 5% on O"], "r²SCAN+rVV10 with spin–orbit coupling": ["0.27 (×2): filled", "0.35 (×2): filled", "0.42 (×2): filled", "1.46 (×2): empty"]}, "charge_correction_eV": 0.74, "nearest_atoms": ["Sb 0.00 -0.90 -0.14", "O 0.00 0.90 0.92", "Mo -1.56 1.79 -0.13", "Mo 1.56 1.79 -0.13", "S 1.64 -1.92 1.45", "S -1.64 -1.92 1.45", "S 0.00 0.98 -1.80", "S -1.70 -2.01 -1.61", "S 1.70 -2.00 -1.61", "S 3.09 0.83 1.46", "S -3.09 0.84 1.46", "S -1.55 3.52 1.49", "S 1.55 3.52 1.49", "Mo 1.64 -3.81 -0.03", "Mo -1.64 -3.81 -0.03", "Mo -3.25 -0.99 -0.07", "Mo 3.25 -0.99 -0.07"]}], "run_times": ["r²SCAN+rVV10 single point in our DFT code (48 atoms): 16 s on 4 vCPUs (AMD EPYC).", "r²SCAN+rVV10 rough relaxations of the search, up to eight in turn, in our DFT code, 15 runs (48 atoms): 29 to 1,329 s each on 4 vCPUs (AMD EPYC 9755).", "relaxations with a learned potential, and not DFT (48 atoms): 3 s on one shared H100.", "r²SCAN+rVV10 single point in our DFT code, 7 runs (108 atoms): 28 to 147 s each on 16 vCPUs (AMD EPYC, AMD EPYC 9755, Intel Xeon 6975P-C).", "r²SCAN+rVV10 relaxation in our DFT code, 7 runs (108 atoms): 113 to 266 s each on 16 vCPUs (AMD EPYC 9755).", "HSE06 single point in our DFT code (108 atoms): 13 s on one H200.", "HSE06 relaxation in our DFT code, 9 runs (108 atoms): 17 to 33 s each on one H100.", "HSE06 search for a lower electronic state in our DFT code, 5 runs (108 atoms): 44 to 55 s each on one H100.", "r²SCAN+rVV10 search for a lower electronic state in our DFT code, 6 runs (108 atoms): 357 to 1,888 s each on 16 vCPUs (AMD EPYC 9755).", "screened hybrid single point in our DFT code (108 atoms): 24 s on one H200.", "screened hybrid single point with a search for a lower electronic state in our DFT code, 5 runs (108 atoms): 52 to 100 s each on one H100.", "rev-vdW-DF2 single point in our DFT code (108 atoms): 30 s on 16 vCPUs (AMD EPYC).", "rev-vdW-DF2 relaxation with a search for a lower electronic state in our DFT code, 5 runs (108 atoms): 128 to 504 s each on 16 vCPUs (AMD EPYC 9755, Intel Xeon 6975P-C).", "r²SCAN+rVV10 spin–orbit single point in our DFT code (108 atoms): 11 s on one H200.", "r²SCAN+rVV10 spin–orbit single point with a search for a lower electronic state in our DFT code, 5 runs (108 atoms): 25 to 41 s each on one H100."]}